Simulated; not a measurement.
{"formula": "Sr5In4Al", "space_group": "P4/mmm", "property": "relaxed structure and formation energy", "method": {"name": "r²SCAN", "program": "dft", "known_error": "On alloys and other crystals with few anions or none in our tests, it missed measured formation enthalpies by 0.05 eV per atom and volumes by 1.5% on average. Its competing phases and elements may have used any of our builds. Put on one zero, their energies agreed within 0.13 meV per atom in nine of ten, but about one magnetic run in fifty ended in another state."}, "notes": ["A learned potential took the relaxation's first steps, and DFT finished it. No distortion of lower symmetry was looked for, except any that an order of spins or orbitals brings, so the crystal may be unstable against one.", "The hull is built from a list of measured and predicted phases of these elements, in the same method. Most of those were relaxed by a learned potential and then loosely by DFT, which in a few left the potential's cell as it was.", "The states at the Fermi level are averaged over about 0.1 eV.", "A label such as Sr1 counts that element's sites, in the structure's order.", "The formation energy is relative to fcc Sr (ferromagnetic in r²SCAN, unlike the real metal; the moments lower that metal by about 8 meV per Sr atom), tetragonal In and fcc Al.", "Our list of phases has no other structure of this formula, so none was compared."], "structure": {"cell": {"a": 4.035, "c": 20.179}, "sites": [["Sr", "1a", 0, 0, 0], ["Sr", "2g", 0, 0, 0.2025], ["Sr", "2g", 0, 0, 0.4042], ["In", "2h", 0.5, 0.5, 0.101], ["In", "2h", 0.5, 0.5, 0.304], ["Al", "1d", 0.5, 0.5, 0.5]], "relaxed_in": "r²SCAN", "before_relaxation": {"source": "a calculated one from the Alexandria database", "space_group": "P4/mmm", "cell": {"a": 4.073, "c": 20.013}, "sites": [["Sr", "1a", 0, 0, 0], ["Sr", "2g", 0, 0, 0.203], ["Sr", "2g", 0, 0, 0.4052], ["In", "2h", 0.5, 0.5, 0.1013], ["In", "2h", 0.5, 0.5, 0.3047], ["Al", "1d", 0.5, 0.5, 0.5]]}}, "values": {"formation_energy_eV_per_atom": -0.452, "energy_above_hull_meV_per_atom": 56, "cohesive_energy_eV_per_atom": 2.67, "band_gap_eV": 0.0, "states_at_fermi_level_per_eV_per_atom": 0.51, "unenhanced_sommerfeld_coefficient_mJ_per_K2_per_mol_of_atoms": 1.2, "density_g_per_cm3": 4.67, "volume_Å3_per_atom": 32.85, "magnetic_order": "none", "dimensions_of_bonding": 3, "is_polar": false, "nearest_neighbours_Å": {"Sr–Al": 3.45, "Sr–In": 3.5}, "neighbours": {"Sr1": "8 In at 3.51 Å and 6 Sr (4 at 4.03 and 2 at 4.09 Å)", "Sr2": "8 In at 3.51 Å and 6 Sr (4 at 4.03, 1 at 4.07 and 1 at 4.09 Å)", "Sr3": "4 Al at 3.45 Å, 4 In at 3.50 Å and 6 Sr (1 at 3.87, 4 at 4.03 and 1 at 4.07 Å)", "In1": "8 Sr at 3.51 Å", "In2": "8 Sr (4 at 3.50 and 4 at 3.51 Å)", "Al": "8 Sr at 3.45 Å"}, "shortest_distances_of_other_pairs_Å": {"In–Al": 3.96}, "lowest_mixture_of_other_formulas": [{"formula": "SrIn", "space_group": "Fdd2", "share_of_atoms": 0.68, "formation_energy_eV_per_atom": -0.564, "structure_is_from": "the Materials Project"}, {"formula": "Sr5InAl5", "space_group": "P-6m2", "share_of_atoms": 0.22, "formation_energy_eV_per_atom": -0.343, "structure_is_from": "OQMD"}, {"formula": "Sr3In2", "space_group": "C2/c", "share_of_atoms": 0.1, "formation_energy_eV_per_atom": -0.484, "structure_is_by_analogy": true}], "energy_above_that_mixture_meV_per_atom": 56}, "notes_on_the_results": {"notes": ["No moments survive from a start with parallel spins."]}, "run_times": {"relaxation_and_ground_state": ["The learned potential PET-MAD, first guess at the structure, which DFT may not use (10 atoms): 11 s on 4 vCPUs (AMD EPYC).", "r²SCAN single point, 4 runs (10 atoms): from 11 s (98 k-points, light settings) to 25 s (98 k-points, spin-polarised, light settings) on 4 vCPUs (Intel Xeon), summing to 78 s.", "r²SCAN relaxation (10 atoms, 128 k-points, 3 steps): 7 s on 16 vCPUs (AMD EPYC).", "r²SCAN single point with band energies (10 atoms, 128 k-points, bands at 96 k-points): 9 s on 16 vCPUs (AMD EPYC).", "Together these used 10 vCPU-minutes."]}}